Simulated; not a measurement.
{"material": "amorphous SiO₂/largely crystalline HfO₂ with an oxide layer of 75% Gd and 25% Lu", "family": "dipole layers between amorphous silica and largely crystalline hafnia", "design": {"dopant": "Gd", "codopant": "Lu", "share": 25}, "added_cations_1e14_per_cm2": {"Gd": 5.44, "Lu": 1.81}, "method": "Learned potentials made this structure. NEP89 quenched the two films, and PET-MAD relaxed them, and then, with every mass set to 25 u, melted the middle of the stack at 5000 K, held it at 3200 K for 4.5 ps, cooled it to 1400 K in 9 ps and then to 100 K, and relaxed it. r²SCAN in VASP at 420 eV (PAW, Γ point, dipole correction) then relaxed it for up to 12 steps, towards 0.12 eV/Å. Atoms tagged 0 stayed where the potentials put them, and those tagged 2 moved as one body. A threshold shift is the vacuum step of a blank, which is the same stack with a layer of HfO₂, less this stack's. The learned potential is poor for open 4f shells, so it melted Y in place of Gd, and only the DFT relaxation tells the two apart. There Gd is trivalent, with its 4f electrons held in the core, so their levels are left out of the gap. Our DFT code has no PAW file of Eu, Gd or Yb with 4f in the core, so VASP calculated these cells. The undoped ones are our DFT code's.", "check_against_measurements": "This method missed its check: for six elements, differences between mean shifts were 0.32 V off, where 0.25 was allowed and predicting no change gives 0.44. That supports a large change's direction, and not its size. The other quantities are unchecked. Measured with Gd alone, in other stacks: about −0.35 V from a cap of unknown dose, though +0.11 V without the gate's silicon overlayer (Caraveo-Frescas et al., Applied Physics Letters, 2012). No measured shift was compared for Lu.", "limits": "There is no silicon channel, gate metal or fixed charge, and the layer was put at the interface by hand. The potentials have no explicit long-range electrostatics. PET-MAD's energies favour large dipoles more than r²SCAN's do, so it probably exaggerates differences between layers. The slab's free faces can set its gap. The melt's height is fixed by an assumed volume for each oxide, which the added thickness mostly repeats.", "note": "This is one small glass. Its step scatters from glass to glass by 0.6 to 1.2 V, depending on the layer, so only the mean of many is a prediction. A state's shares are of its weight inside VASP's PAW spheres, and another division would give other shares.", "zero_of_the_shifts": "The blank only adds HfO₂ to HfO₂, which should shift nothing, yet its vacuum step lies 0.26 ± 0.05 V from that of the stack with no layer, for an unknown cause. So the zero of these shifts is unsure by about that much, and those from the blank were mostly more negative than the measured ones.", "threshold_shift_of_all_cells_V": {"mean": -0.464, "standard_error": 0.085, "cells": 128, "mean_from_the_stack_with_no_layer": -0.2}, "r2SCAN": {"vacuum_step_hafnia_less_silica_eV": -1.726, "slab_gap_eV": 3.955, "highest_filled_state_shares": {"Si": 0.01, "O": 0.97, "Hf": 0.0, "Lu": 0.0, "Gd": 0.02}, "lowest_empty_state_shares": {"Si": 0.01, "O": 0.22, "Hf": 0.43, "Lu": 0.04, "Gd": 0.3}, "threshold_shift_V": 0.874, "largest_force_left_eV_per_angstrom": 0.616, "dopants": {"Gd": {"effective_coordination_number": 4.78, "oxygen_bond_angstrom": 2.253, "share_of_its_oxygens_on_Si": 0.52, "share_of_its_oxygens_on_Hf": 0.59}, "Lu": {"effective_coordination_number": 5.22, "oxygen_bond_angstrom": 2.181, "share_of_its_oxygens_on_Si": 0.42, "share_of_its_oxygens_on_Hf": 0.67}}, "Si_O_Si_bridges": 39, "oxygens_on_one_Si": 18, "O_O_bonds": 0}, "structure_from_the_learned_potentials": {"cell_angstrom": [10.5, 10.5, 29.0], "elements": "Si O Si O O O O O O Si O O O O Si Si O Si O Si O O O O Si O Si Si O O Si O O Si Si Si O O O Si O Si O O O Si Si Si Si O O O O O O O O O O O Si Si O O Si O O Si O O O O O O O Hf Hf O O Hf O O O Hf O O Hf O Hf O O Hf O Hf O O Hf Hf O O Hf O O Hf O O O O Hf Hf Hf O O O O O Hf O Hf O O O O O O O O Hf Hf O O O Hf Hf Hf O O O O O O Hf Hf O Lu O Gd O Lu Gd O Gd O O O Gd O O O Gd O O Gd O", "tags": "00010100001101010001111001111001111101100101001000011001000111011110001111212111112121212121211111221211212122221112212222211211122122121222122211111111111111111111", "positions_angstrom": [[9.522, 5.212, 6.333], [1.116, 10.161, 7.544], [8.882, 2.516, 6.326], [2.462, 9.546, 11.668], [2.77, 6.05, 5.501], [0.421, 2.237, 14.832], [8.828, 3.955, 5.549], [6.67, 3.954, 8.899], [2.35, 8.626, 5.619], [1.227, 9.735, 5.954], [6.214, 0.43, 16.917], [0.052, 10.42, 13.527], [7.623, 1.512, 6.059], [4.038, 8.177, 10.025], [9.323, 7.994, 6.273], [3.458, 4.472, 9.095], [2.025, 3.406, 5.238], [4.542, 7.228, 8.784], [2.175, 1.933, 7.289], [2.646, 0.672, 11.385], [8.458, 1.069, 10.512], [0.149, 1.256, 9.034], [9.659, 2.471, 12.781], [5.944, 7.46, 7.965], [6.15, 8.318, 6.585], [4.061, 0.983, 12.161], [8.864, 5.754, 11.066], [10.273, 8.019, 9.35], [2.626, 0.79, 9.761], [8.635, 5.38, 7.701], [1.447, 2.0, 5.832], [3.349, 0.386, 14.61], [6.059, 2.364, 10.877], [6.875, 8.072, 14.373], [0.331, 1.451, 13.333], [2.607, 8.084, 10.825], [1.71, 0.561, 5.111], [4.225, 3.069, 9.219], [7.016, 6.355, 14.266], [3.375, 7.465, 6.069], [9.518, 6.581, 5.491], [6.66, 5.35, 12.912], [7.717, 8.217, 6.165], [4.512, 5.714, 9.297], [3.365, 7.484, 7.694], [2.111, 4.739, 6.214], [6.388, 1.67, 15.847], [8.258, 4.146, 8.676], [6.875, 0.624, 7.225], [3.033, 4.495, 7.51], [9.944, 7.774, 7.779], [7.58, 4.01, 13.179], [9.811, 5.519, 12.362], [5.924, 9.937, 6.678], [8.842, 2.826, 7.924], [9.798, 9.468, 9.794], [4.935, 7.755, 5.614], [0.576, 4.932, 6.713], [10.242, 9.147, 5.585], [1.349, 7.857, 9.834], [9.225, 0.404, 9.289], [5.77, 2.674, 9.342], [5.98, 1.523, 8.218], [8.892, 4.403, 10.151], [4.167, 1.476, 13.746], [2.483, 4.554, 10.379], [9.415, 6.964, 10.2], [1.67, 0.915, 8.441], [10.326, 1.927, 5.954], [8.086, 10.448, 8.071], [2.753, 7.129, 12.128], [5.674, 3.002, 16.474], [8.662, 4.332, 15.677], [8.122, 8.838, 13.753], [1.419, 4.592, 23.885], [0.974, 10.053, 18.332], [8.424, 6.037, 22.354], [1.27, 0.842, 20.156], [1.285, 3.329, 19.82], [10.207, 7.356, 19.533], [6.362, 5.687, 17.732], [6.684, 8.867, 19.021], [6.668, 2.201, 21.879], [9.446, 2.749, 16.748], [1.413, 2.148, 23.822], [3.985, 8.144, 18.281], [3.168, 3.444, 23.461], [1.559, 8.514, 19.478], [6.669, 3.451, 23.465], [1.697, 7.869, 14.883], [4.922, 9.842, 23.881], [10.098, 2.097, 19.799], [10.166, 7.444, 21.864], [3.15, 7.215, 19.737], [4.855, 3.414, 19.261], [8.407, 1.1, 20.239], [4.659, 4.446, 17.549], [3.08, 2.039, 19.54], [6.672, 10.171, 22.068], [8.425, 9.849, 23.879], [9.653, 4.235, 13.812], [3.172, 4.915, 22.069], [9.71, 9.272, 19.208], [6.771, 6.972, 19.487], [10.169, 10.17, 22.058], [3.355, 5.529, 18.695], [3.167, 2.194, 21.873], [10.413, 1.334, 17.915], [4.922, 0.786, 22.359], [10.172, 8.698, 23.447], [1.42, 0.782, 22.346], [10.161, 2.198, 21.867], [2.85, 0.488, 18.199], [10.36, 9.469, 16.662], [8.504, 6.283, 20.263], [8.42, 2.156, 23.831], [4.922, 6.033, 22.358], [3.522, 2.958, 13.885], [3.174, 8.696, 23.451], [6.682, 7.449, 21.872], [3.176, 7.442, 21.869], [3.174, 10.167, 22.061], [4.916, 4.594, 23.889], [1.309, 6.066, 20.201], [5.029, 6.44, 20.296], [1.422, 7.401, 23.817], [2.893, 3.113, 17.743], [1.219, 6.186, 15.767], [7.993, 6.187, 16.357], [8.432, 7.405, 23.829], [6.671, 4.922, 22.076], [4.867, 0.943, 20.081], [8.42, 0.79, 22.353], [1.421, 6.028, 22.35], [1.581, 4.744, 18.484], [4.915, 2.151, 23.835], [0.722, 6.49, 17.763], [4.927, 7.402, 23.828], [8.422, 4.599, 23.886], [10.171, 4.916, 22.065], [8.703, 3.184, 18.574], [6.677, 8.699, 23.457], [10.168, 3.445, 23.457], [1.423, 9.842, 23.872], [10.089, 8.782, 14.67], [8.621, 7.179, 17.979], [3.015, 4.89, 12.419], [9.753, 6.634, 15.323], [2.239, 3.158, 15.601], [6.683, 2.383, 19.712], [5.094, 5.183, 12.776], [4.843, 9.995, 18.339], [3.038, 5.142, 16.177], [5.787, 1.466, 14.269], [7.355, 6.073, 11.615], [3.315, 8.82, 13.765], [1.199, 4.773, 14.205], [8.024, 1.689, 15.757], [0.559, 4.03, 16.827], [7.523, 1.842, 12.194], [1.547, 1.559, 12.206], [5.381, 8.471, 14.01], [8.244, 9.453, 17.574], [7.214, 8.081, 16.012]]}, "structure_after_r2SCAN": {"cell_angstrom": [10.5, 10.5, 29.0], "elements": "Si O Si O O O O O O Si O O O O Si Si O Si O Si O O O O Si O Si Si O O Si O O Si Si Si O O O Si O Si O O O Si Si Si Si O O O O O O O O O O O Si Si O O Si O O Si O O O O O O O Hf Hf O O Hf O O O Hf O O Hf O Hf O O Hf O Hf O O Hf Hf O O Hf O O Hf O O O O Hf Hf Hf O O O O O Hf O Hf O O O O O O O O Hf Hf O O O Hf Hf Hf O O O O O O Hf Hf O Lu O Gd O Lu Gd O Gd O O O Gd O O O Gd O O Gd O", "tags": "00010100001101010001111001111001111101100101001000011001000111011110001111212111112121212121211111221211212122221112212222211211122122121222122211111111111111111111", "positions_angstrom": [[9.522, 5.212, 6.333], [1.116, 10.161, 7.544], [8.882, 2.516, 6.326], [2.28, 9.312, 11.565], [2.77, 6.05, 5.501], [0.493, 1.408, 14.751], [8.828, 3.955, 5.549], [6.67, 3.954, 8.899], [2.35, 8.626, 5.619], [1.227, 9.735, 5.954], [6.465, 0.192, 16.865], [-0.107, 9.958, 13.131], [7.623, 1.512, 6.059], [4.01, 8.165, 10.014], [9.323, 7.994, 6.273], [3.431, 4.453, 9.068], [2.025, 3.406, 5.238], [4.542, 7.228, 8.784], [2.175, 1.933, 7.289], [2.603, 0.399, 11.287], [8.48, 1.024, 10.465], [0.169, 1.307, 9.024], [9.682, 2.237, 12.813], [5.944, 7.46, 7.965], [6.15, 8.318, 6.585], [4.069, 0.526, 12.016], [8.774, 5.814, 10.977], [10.251, 8.009, 9.33], [2.657, 0.664, 9.7], [8.635, 5.38, 7.701], [1.447, 2.0, 5.832], [3.279, 0.23, 14.519], [6.024, 2.313, 10.899], [6.771, 7.717, 14.28], [0.237, 1.011, 13.163], [2.551, 7.892, 10.724], [1.71, 0.561, 5.111], [4.238, 3.082, 9.25], [6.886, 6.01, 14.101], [3.375, 7.465, 6.069], [9.518, 6.581, 5.491], [6.574, 5.128, 12.667], [7.717, 8.217, 6.165], [4.45, 5.718, 9.327], [3.365, 7.484, 7.694], [2.111, 4.739, 6.214], [6.508, 1.202, 15.522], [8.258, 4.146, 8.676], [6.875, 0.624, 7.225], [3.033, 4.495, 7.51], [9.944, 7.774, 7.779], [7.572, 3.841, 12.877], [9.714, 5.647, 12.283], [5.924, 9.937, 6.678], [8.842, 2.826, 7.924], [9.942, 9.509, 9.752], [4.935, 7.755, 5.614], [0.576, 4.932, 6.713], [10.242, 9.147, 5.585], [1.298, 7.639, 9.751], [9.268, 0.402, 9.243], [5.78, 2.66, 9.362], [5.98, 1.523, 8.218], [8.935, 4.445, 10.113], [4.211, 1.129, 13.536], [2.33, 4.462, 10.237], [9.234, 7.095, 10.171], [1.67, 0.915, 8.441], [10.326, 1.927, 5.954], [8.086, 10.448, 8.071], [2.722, 6.913, 11.996], [5.797, 2.548, 16.058], [8.614, 3.801, 15.436], [8.016, 8.4, 13.565], [1.418, 3.725, 23.304], [1.024, 9.289, 17.843], [8.424, 5.17, 21.774], [1.289, 0.038, 19.592], [1.271, 2.5, 19.3], [10.216, 6.601, 19.068], [6.342, 5.078, 17.304], [6.65, 8.187, 18.65], [6.666, 1.334, 21.298], [9.531, 2.085, 16.213], [1.412, 1.281, 23.242], [4.015, 7.29, 17.663], [3.167, 2.577, 22.881], [1.62, 7.736, 18.938], [6.668, 2.584, 22.885], [1.671, 7.347, 14.606], [4.921, 8.975, 23.301], [10.074, 1.299, 19.245], [10.165, 6.577, 21.283], [3.164, 6.454, 19.186], [4.822, 2.652, 18.751], [8.414, 0.215, 19.636], [4.645, 3.834, 17.122], [3.098, 1.246, 18.985], [6.671, 9.304, 21.488], [8.424, 8.982, 23.299], [9.552, 4.18, 13.566], [3.171, 4.048, 21.489], [9.838, 8.535, 18.848], [6.784, 6.291, 19.068], [10.168, 9.303, 21.477], [3.302, 4.725, 18.299], [3.166, 1.327, 21.293], [10.291, 0.498, 17.396], [4.922, -0.082, 21.779], [10.171, 7.83, 22.867], [1.419, -0.085, 21.766], [10.16, 1.331, 21.287], [2.859, -0.277, 17.63], [10.345, 8.714, 16.213], [8.504, 5.458, 19.734], [8.42, 1.289, 23.25], [4.922, 5.166, 21.778], [3.678, 2.647, 13.58], [3.173, 7.829, 22.871], [6.682, 6.582, 21.292], [3.175, 6.575, 21.288], [3.173, 9.3, 21.48], [4.915, 3.727, 23.309], [1.297, 5.285, 19.692], [5.028, 5.661, 19.749], [1.421, 6.534, 23.236], [2.897, 2.402, 17.235], [1.261, 5.614, 15.428], [7.914, 5.647, 16.045], [8.431, 6.538, 23.249], [6.67, 4.054, 21.495], [4.822, 0.114, 19.498], [8.419, -0.078, 21.772], [1.42, 5.161, 21.77], [1.543, 3.967, 18.045], [4.914, 1.284, 23.255], [0.707, 5.772, 17.35], [4.926, 6.534, 23.247], [8.42, 3.732, 23.306], [10.17, 4.048, 21.485], [8.766, 2.426, 18.097], [6.676, 7.832, 22.877], [10.167, 2.578, 22.877], [1.422, 8.975, 23.292], [10.017, 8.218, 14.21], [8.632, 6.569, 17.612], [2.944, 4.621, 12.264], [9.738, 5.98, 14.902], [2.255, 2.492, 15.182], [6.664, 1.517, 19.035], [5.023, 4.953, 12.558], [4.87, 9.177, 17.685], [3.018, 4.552, 15.785], [5.798, 0.918, 14.02], [7.227, 6.011, 11.461], [3.218, 8.534, 13.636], [1.127, 4.225, 13.863], [8.084, 1.173, 15.115], [0.569, 3.385, 16.372], [7.503, 1.594, 12.192], [1.533, 1.275, 12.146], [5.272, 8.212, 14.052], [8.339, 8.996, 17.364], [7.152, 7.649, 15.88]]}, "run_times": ["melt and quench of 2 cells with the learned potential PET-MAD, 64 runs (164 atoms): 1,991 to 5,593 s each on 4 vCPUs (AMD EPYC, Intel Xeon).", "r²SCAN relaxation in VASP, 128 runs (164 atoms): 2,190 to 6,919 s each on 16 vCPUs (AMD EPYC, Intel Xeon).", "a step, with no result as it stopped with an error, 8 runs: 3,705 to 4,633 s each on 16 vCPUs (AMD EPYC, Intel Xeon)."]}